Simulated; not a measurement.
{"formula": "BiGaGeO5", "space_group": "C2/c", "property": "spin–orbit splittings at the band edges", "method": {"name": "r²SCAN with spin–orbit coupling", "program": "dft", "known_error": "In our tests on 11 semiconductors with no atom heavier than tellurium, r²SCAN's split-off energies were typically 5% under the measured ones (in Carrier and Wei, arXiv:cond-mat/0403409), while its gaps are usually too narrow, and its spin splittings have had only one test against measurement (Sakano et al., arXiv:1205.3005)."}, "notes": ["The bands, and so the gap, were made self-consistent with spin–orbit coupling, with no atom moved.", "The crystal has an inversion, which with time reversal keeps every level twofold, so no band's spins are split.", "Coordinates of k are in the reciprocal axes of the conventional cell.", "The remaining notes are on the crystal's structure and ground state.", "With spin–orbit coupling a gap in r²SCAN is usually too narrow, so it needn't be nearer the real one than the gap without."], "values": {"r²SCAN_gap_without_the_coupling_eV": 3.08, "r²SCAN_gap_with_the_coupling_eV": 2.67, "valence_top_at": "Γ", "conduction_bottom_at": "near k = (0.17, 0, −0.17)", "valence_spin_splitting_meV": 0, "valence_spin_splitting_coefficient_α_eV_Å": 0, "conduction_spin_splitting_meV": 0, "conduction_spin_splitting_coefficient_α_eV_Å": 0}, "structure": {"cell": {"a": 6.681, "b": 9.073, "c": 6.985, "beta": 112.54}, "sites": [["Bi", "4e", 0, 0.3136, 0.25], ["Ga", "4a", 0, 0, 0], ["Ge", "4e", 0, 0.6758, 0.25], ["O", "4e", 0, 0.076, 0.25], ["O", "8f", 0.1097, 0.2107, 0.6069], ["O", "8f", 0.192, 0.4332, 0.9364]], "relaxed_in": "r²SCAN", "starting_structure": "a calculated one from the Alexandria database"}, "ground_state": {"method": "r²SCAN", "program": "dft", "energy_above_hull_meV_per_atom": 39, "magnetic_order": "none"}, "notes_on_the_results": {"notes": ["Without the coupling, neither edge is a threefold level that lies clear of the other bands, so no split-off energy is given.", "The remaining notes are on the crystal's structure and ground state.", "Without spin–orbit coupling, a wide gap in r²SCAN of an oxide of Bi is typically within about 10% of the measured edge of absorption."]}, "run_times": {"this_property": ["r²SCAN+SOC single point with band energies (16 atoms, 48 k-points, with a search for the band edges over many further k-points): 12 s on 16 vCPUs (AMD EPYC)."]}}